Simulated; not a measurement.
{"formula": "Nb3Fe8Rh", "space_group": "P3m1", "property": "magnetocrystalline anisotropy and orbital moments", "method": {"name": "r²SCAN with spin–orbit coupling, in the projected form, by second variation, summed by tetrahedra, without the spins' canting", "program": "dft", "known_error": "On 20 ferromagnetic metals in our tests, given their measured structures and orders, it had the measured easy direction for 16 and the anisotropy constant within a factor of two for 10, but another order can reverse its sign. r²SCAN has no unique form for spins that can tilt. On 60 random magnets with small cells, in the DFT code but with smearing, older PAW data and coarser k-meshes, the spin–orbit part in its multicollinear form, which we trust less, differed from the projected form's by a median of 21%, and had the other sign for 6."}, "notes": ["The anisotropy is for 0 K, and includes the dipolar energy. We haven't tested the orbital moments against measurements.", "An element's sites are numbered as they come in the structure.", "The remaining notes are on the crystal's structure and ground state.", "r²SCAN puts the magnetic metals Cr, Fe and Co too low in energy beside many of their compounds, so one that has been made can seem unstable, most of all where that element is among its competing phases.", "r²SCAN can give a metal moments that are too large, or that the real one lacks, and can choose the wrong order."], "values": {"anisotropy_constant_MJ_per_m3": -0.79, "anisotropy_energy_meV_per_magnetic_atom": -0.098, "easy_plane_at_right_angles_to": "c", "direction_is_clear_of_the_k_point_error": true, "field_that_turns_it_out_of_the_plane_T": 1.5, "spin_magnetisation_T": 1.3, "orbital_moments_μB": {"spins along c": {"Nb1": -0.025, "Nb2": 0.008, "Nb3": -0.018, "Fe1": 0.043, "Fe2": 0.065, "Fe3": 0.051, "Fe4": 0.053, "Rh": 0.078}, "spins along a": {"Nb1": -0.031, "Nb2": -0.005, "Nb3": -0.016, "Fe1": 0.047, "Fe2": 0.073, "Fe3": 0.056, "Fe4": 0.059, "Rh": 0.089}}}, "structure": {"cell": {"a": 4.84, "c": 7.896}, "sites": [["Nb", "1a", 0, 0, 0], ["Nb", "1a", 0, 0, 0.3913], ["Nb", "1b", "1/3", "2/3", 0.5332], ["Fe", "1c", "2/3", "1/3", 0.4508], ["Fe", "1c", "2/3", "1/3", 0.9524], ["Fe", "3d", 0.4972, 0.5028, 0.2028], ["Fe", "3d", 0.835, 0.165, 0.7029], ["Rh", "1b", "1/3", "2/3", 0.9018]], "relaxed_in": "r²SCAN", "starting_structure": "a calculated one from the Alexandria database"}, "ground_state": {"method": "r²SCAN", "program": "dft", "energy_above_hull_meV_per_atom": 62, "magnetic_order": "ferrimagnetic"}, "notes_on_the_results": {"notes": ["Spin–orbit coupling is added to the collinear state by second variation. In r²SCAN the spin moments within atomic spheres are Nb1 −0.61, Nb2 −0.44, Nb3 −0.45, Fe1 2.59, Fe2 2.67, Fe3 2.54, Fe4 2.49, Rh 0.65 μB. The magnetic atoms are taken to be those of Fe1, Fe2, Fe3 and Fe4.", "The spins lie in the plane at right angles to c. Along c they cost 0.098 meV per magnetic atom more, so K = −0.79 MJ/m³, to within about 0.16 from the k-points and how they are summed.", "In meV per magnetic atom, the energy along a less that along c is made of −0.061 from spin–orbit coupling in second variation with smearing, −0.039 from removing the smearing and +0.002 from the dipolar fields between the atoms (without a sample's shape). Half the change in each element's spin–orbit energy is Nb +0.015, Fe −0.049, Rh −0.023. That splits what two elements cause together equally between them, and would add up to the first part if second order were exact. The shares leave out what removing the smearing adds, so they are at best a rough guide to which element causes the anisotropy.", "Orbital moments are means over a site's atoms, projected on orthogonalised (Löwdin) atomic orbitals, in second variation, and positive where parallel to the atom's spin.", "As a magnet it has no easy axis, and so no magnetic hardness.", "The dipolar part is summed over the spin density of the run without spin–orbit coupling. It leaves out each atom's field on itself, taking an atom to be all the points that lie nearest to it.", "In its projected form, r²SCAN sees the spin density only along the direction that is being tested, so a tilt of the spins away from that direction has no exchange field. Symmetry lets the spins cant when they lie along some of these directions. The projected form leaves out the energy of that canting, which can exceed the whole anisotropy, and reverse its sign.", "The finest k-mesh has 7,776 points. The directions' energies are summed on it by tetrahedra, which have no smearing but converge more slowly with the k-mesh. The density, the spin and orbital moments and the elements' shares have a Gaussian smearing of 0.1 eV. The PAW data and the cutoff, of 561 eV, are the defaults of the DFT code."]}, "run_times": {"this_property": ["r²SCAN single point (12 atoms, 288 k-points, spin-polarised): 37 s on 8 vCPUs (Intel Xeon).", "NumPy and SciPy, dipolar sum over the spin density: 5 s on 8 vCPUs (Intel Xeon).", "r²SCAN single point with force-theorem magnetic anisotropy, continued from the converged state, 2 runs (12 atoms, 288 k-points, spin-polarised): 4.9 min (2,304-point k-mesh for the non-self-consistent bands) and 13 min (7,776-point k-mesh for the non-self-consistent bands) on 8 vCPUs (Intel Xeon).", "Together these used 2.4 vCPU-hours."]}}